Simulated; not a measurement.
{"formula": "Pd3Tl", "space_group": "I4/mmm", "property": "plasma frequency and Fermi velocity", "method": {"name": "r²SCAN", "program": "The DFT code and BoltzTraP2 26.3.1", "known_error": "In our tests on 28 metals, its plasma frequencies missed the measured ones by 13% in the median and were mostly too high, most of all in the magnets Fe and FeSn, at 1.7 and 2.6 times the measured."}, "notes": ["BoltzTraP2 interpolated the bands from 2397 irreducible k-points. The sums over the Fermi surface are at 300 K, without spin–orbit coupling. The plasma frequency is Drude's, unscreened. All electrons are taken to have one mean free path λ, which isn't calculated. Correlations that make electrons heavier are left out."], "values": {"plasma_frequency_eV": 2.65, "rms_fermi_velocity_1e5_m_per_s": 5.1, "resistivity_times_mean_free_path_1e-16_ohm_m2": 39.2, "lowest_plasma_frequency_eV": 2.56, "highest_plasma_frequency_eV": 2.69, "resistivity_times_mean_free_path_along_best_axis_1e-16_ohm_m2": 37.4, "resistivity_times_mean_free_path_along_worst_axis_1e-16_ohm_m2": 43.3}, "structure": {"cell": {"a": 4.137, "c": 15.452}, "sites": [["Pd", "4c", 0, 0.5, 0], ["Pd", "4d", 0, 0.5, 0.25], ["Pd", "4e", 0, 0, 0.1257], ["Tl", "4e", 0, 0, 0.3746]], "relaxed_in": "r²SCAN", "starting_structure": "a calculated one from the Materials Project"}, "ground_state": {"method": "r²SCAN", "program": "dft", "energy_above_hull_meV_per_atom": 0, "magnetic_order": "none"}, "notes_on_the_results": {"notes": ["The plasma frequency is 2.69 eV in the ab plane and 2.56 along c, with a root mean square of 2.65. On their own k-mesh, these sums have 0.17 states per eV and atom at the Fermi level.", "The resistivity times λ is 37.4 × 10⁻¹⁶ Ω m² in the ab plane and 43.3 along c, with a harmonic mean of 39.2."]}, "run_times": {"this_property": ["r²SCAN single point with band energies, 2 runs (8 atoms, 400 k-points): 15 s (bands at 60 k-points) and 22 s (bands at 161 k-points) on 4 vCPUs (AMD EPYC).", "r²SCAN single point with band energies, 9 runs (8 atoms, 400 k-points): from 10 s (bands at 320 k-points) to 23 s (bands at 799 k-points) on 16 vCPUs, summing to 2.3 min.", "BoltzTraP2, band interpolation and Boltzmann transport, 5 runs (8 atoms, 9 bands): from 7 s (161 irreducible k-points) to 40 s (2,397 irreducible k-points) on 4 vCPUs (Intel Xeon), summing to 73 s.", "Together these used 45 vCPU-minutes."]}}